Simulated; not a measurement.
{"formula": "Ga2PaCl8", "space_group": "C2/m", "property": "refractive index and optical absorption", "method": {"name": "r²SCAN+rVV10 by independent particles, moved to HSE06's gap, without excitons, local fields, phonons or spin–orbit coupling", "program": "dft", "known_error": "We have no test on magnets, and in our tests on 54 other crystals with direct gaps over 1.2 eV, it missed the refractive index measured below the gap by 3% on average."}, "notes": ["Spin–orbit coupling, which is left out, splits a partly filled f shell, and may change the gap and this spectrum markedly.", "The onsets share the error of HSE06's gap. We have no test on such magnets, and in our tests on four magnetic dioxides of actinides HSE06 missed the measured gap by 0.3 eV on average.", "Coordinates of k are in the reciprocal axes of the conventional cell.", "The remaining notes are on the crystal's structure and ground state.", "Few compounds of Pa have been made, so a missing competing phase is likelier than usual.", "A partly filled 5f shell has several states in r²SCAN, and a calculation can end in one that is up to 0.1 eV per atom above the lowest, with another gap and another ranking of the magnetic orders.", "r²SCAN puts the filled 5f levels of protactinium too high and the empty ones too low, so the real gap may be much wider than r²SCAN's, as it was by 1.5 to 2 eV in our tests of three dioxides.", "With spin–orbit coupling a gap in r²SCAN+rVV10 is usually too narrow, so it needn't be nearer the real one than the gap without.", "r²SCAN+rVV10 can choose the wrong magnetic order, or give one to a crystal that really has none."], "caution": "Some of these results are doubtful; see the notes after them.", "values": {"refractive_index_at_long_wavelengths": 1.79, "electronic_permittivity": 3.22, "refractive_index_at_589_nm": 1.82, "refractive_index_at_589_nm_by_polarisation": {"along b": 1.75, "at 21° from c": 1.85, "at 14° from a": 1.87}, "birefringence_at_long_wavelengths": 0.106, "birefringence_at_589_nm": 0.118, "abbe_number": 35, "onset_of_direct_absorption_at_1_per_μm_eV": 3.68, "onset_above_band_gap_eV": 0.61, "onset_of_direct_absorption_at_10_per_μm_eV": 5.26, "direct_absorption_at_589_nm_per_μm": 0, "efficiency_of_an_ideal_solar_cell_0.5_μm_thick_by_direct_absorption_percent": 0.8}, "structure": {"cell": {"a": 9.221, "b": 7.212, "c": 9.222, "beta": 97.03}, "sites": [["Ga", "4i", 0.0823, 0, 0.4083], ["Pa", "2a", 0, 0, 0], ["Cl", "4i", 0.2778, 0, 1.0026], ["Cl", "4i", 0.316, 0, 0.458], ["Cl", "8j", 0.0285, 0.2338, 0.2363]], "relaxed_in": "r²SCAN+rVV10", "starting_structure": "a calculated one from the Alexandria database"}, "ground_state": {"method": "r²SCAN+rVV10", "program": "dft", "energy_above_hull_meV_per_atom": 46, "magnetic_order": "ferromagnetic", "kind_of_order_is_decided_in_this_method": false}, "notes_on_the_results": {"notes": ["Every transition is moved up by 1.98 eV, which makes the least direct gap 3.07 eV, as in HSE06. That is also its band gap.", "The transition across r²SCAN+rVV10's least direct gap, at the zone-boundary point k = (0.5, 0.5, 0), is forbidden or nearly so: its Kane energy 2|p|²/m is under 0.01 eV. No transition at that point up to 3.0 eV higher has a mean Kane energy of 1 eV.", "Direct absorption that is under 1 per μm, but can still matter in a thick piece, begins at the least direct gap of 3.07 eV.", "Some polarisation reaches 1 per μm at 3.50 eV, and each has done so by 5.03 eV. But they don't all reach it at once until 5.19 eV.", "Up to 10 eV, the mean ε₂, smoothed by 0.1 eV, has peaks of 0.60 at 5.3 eV and 5.0 at 8.2 eV.", "Sunlight (AM1.5G) offers 1.5 mA/cm² above the band gap of 3.07 eV, of which a film 500 nm thick on a mirror, with no reflection at its front, absorbs 0.3. With only the radiative loss of a perfect absorber with that gap, a film's efficiency would be 0.8%. That is as uncertain as the absorption near the edge.", "The shift exceeds the gap that it corrects, so the strength of the absorption near the edge is uncertain. Where that absorption is strong, the index is uncertain too, even at long wavelengths. In a magnet one shift for all transitions is crude, and those within an ion's own shell, which colour many such crystals, are missing. Local fields would lower the index and the absorption most for light polarised perpendicular to its chains. With Pa, spin–orbit coupling could lower the edge by anything from almost nothing to about 1.2 eV, and no value from this spectrum is corrected for that. If p, d or f levels of Pa form a band edge, spin–orbit coupling mixes them, which can brighten a weak or forbidden transition, though not one that parity forbids, and can shrink the spread between polarisations. r²SCAN+rVV10 misplaces the f levels of Pa, so the transitions from or to them are unreliable.", "The remaining notes are on the crystal's structure and ground state.", "The ground state's moments on protactinium are the spins alone, without the orbital moments that spin–orbit coupling brings. The real moments on protactinium, and their order, may be quite different, or they may vanish.", "The magnetic order is undecided, since the lowest states are too close to rank with confidence."]}, "run_times": {"this_property": ["HSE06 single point with band energies, 2 runs (11 atoms, 30 k-points, bands at 5 k-points, spin-polarised): 4.5 to 6.2 min each on 16 vCPUs (Intel Xeon).", "PBEsol+U single point, 2 runs (11 atoms, 8 k-points, spin-polarised): 12 to 35 s each on 4 vCPUs (Intel Xeon).", "PBEsol+U search for the lowest filling of the orbitals (11 atoms, 8 k-points, spin-polarised, light settings): 42 s on 4 vCPUs (Intel Xeon).", "r²SCAN+rVV10 single point with independent-particle optics, 2 runs (11 atoms, 128 k-points, spin-polarised): 20 s (1 k-point for the optics, 30 empty bands) and 4.4 min (67 empty bands, k·p interpolation between the k-points) on 16 vCPUs (AMD EPYC).", "Together these used 4.2 vCPU-hours."]}}